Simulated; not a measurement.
{"material": "amorphous Hf₆₈Zr₁₇Al₁₀Si₅ oxynitride with 50% N", "nominal_atomic_percent": {"Al": 3.91, "Hf": 26.56, "N": 30.47, "O": 30.47, "Si": 1.95, "Zr": 6.64}, "how_its_cells_were_made": "The learned potential PET-MAD-S 1.6 cooled 6 melts of about 103 atoms (starting temperature 4200 to 4500 K) at 92 to 99 K/ps, with its pressure corrected to DFT's, to 45% of their starting temperature, and then to 300 K in a few ps. VASP, in r²SCAN+rVV10 without spin, then relaxed each glass's atoms and volume at 0 K. Springs kept the hot anions from pairing. So fast a quench leaves more disorder than a real glass has, and the composition may really crystallise or unmix.", "cell": "Number 1 of 6. One cell's values scatter about the glass's.", "atoms_in_the_cell": {"Al": 4, "Hf": 28, "N": 32, "O": 32, "Si": 2, "Zr": 7}, "structure": {"method": "A learned potential's quench, last relaxed in r²SCAN+rVV10 by our DFT code.", "cubic_cell_side_angstrom": 10.979, "positions_angstrom": {"Al": [[8.28, 2.26, 3.21], [10.63, 3.24, 4.62], [7.44, 9.4, 0.98], [0.01, 4.37, 9.82]], "Hf": [[5.64, 6.64, 10.27], [10.66, 0.76, 2.68], [5.51, 2.6, 7.67], [1.53, 5.82, 3.34], [2.44, 2.83, 2.33], [7.38, 4.34, 5.72], [6.29, 6.31, 2.34], [0.71, 7.52, 8.34], [4.71, 0.25, 1.59], [4.06, 10.73, 5.7], [3.73, 7.92, 7.96], [8.49, 7.24, 7.9], [3.8, 5.59, 6.14], [9.0, 4.64, 1.92], [2.08, 2.24, 5.84], [2.73, 6.17, 0.57], [6.7, 0.34, 3.92], [8.74, 6.92, 0.13], [1.44, 8.77, 5.3], [2.46, 9.41, 10.82], [2.93, 4.37, 8.86], [6.58, 8.1, 5.65], [7.43, 1.29, 10.94], [7.99, 4.1, 9.53], [9.92, 9.87, 10.3], [0.01, 8.43, 2.22], [3.79, 8.07, 3.0], [0.83, 1.21, 10.58]], "N": [[2.1, 7.35, 6.77], [4.53, 6.71, 1.34], [3.22, 9.33, 4.49], [5.43, 0.44, 10.49], [9.9, 6.48, 2.14], [10.9, 0.33, 8.79], [0.12, 2.62, 6.42], [2.38, 4.13, 6.88], [1.9, 7.48, 1.98], [10.97, 9.4, 6.7], [4.71, 0.92, 3.6], [6.66, 10.71, 1.92], [7.71, 6.38, 6.09], [6.93, 7.69, 0.72], [4.01, 2.24, 0.97], [9.85, 7.92, 9.5], [4.2, 5.88, 8.24], [9.84, 3.08, 2.96], [0.11, 9.96, 3.68], [7.04, 2.49, 4.53], [7.34, 8.82, 7.52], [6.42, 2.96, 10.06], [7.52, 6.18, 9.33], [5.32, 4.22, 5.97], [1.08, 5.53, 8.98], [2.69, 0.41, 10.36], [0.63, 9.68, 0.51], [1.88, 4.64, 1.69], [7.24, 5.14, 0.77], [2.07, 0.19, 6.5], [3.91, 2.54, 8.94], [8.82, 0.52, 3.65]], "O": [[10.3, 6.61, 6.9], [1.79, 9.38, 8.66], [8.91, 0.57, 6.5], [8.59, 8.41, 4.65], [9.92, 4.0, 8.43], [0.98, 1.99, 4.02], [3.7, 9.53, 1.51], [7.88, 5.36, 3.59], [9.86, 0.68, 0.66], [6.35, 0.87, 7.8], [5.78, 7.74, 3.67], [9.19, 8.89, 1.09], [4.84, 7.42, 6.28], [8.82, 2.07, 9.65], [5.03, 8.42, 9.61], [1.24, 1.49, 1.54], [7.47, 3.51, 7.57], [9.66, 4.75, 10.89], [7.45, 2.51, 1.62], [9.41, 4.35, 5.54], [4.23, 1.82, 6.09], [1.14, 3.06, 10.03], [4.47, 9.81, 7.48], [6.11, 10.11, 5.31], [0.55, 4.84, 4.75], [2.98, 3.45, 4.19], [5.37, 4.38, 2.78], [0.33, 7.4, 4.22], [3.22, 6.37, 4.2], [7.81, 10.22, 10.31], [2.47, 7.5, 9.95], [4.2, 4.92, 10.61]], "Si": [[4.03, 1.47, 10.24], [0.98, 10.48, 7.64]], "Zr": [[0.31, 4.71, 6.95], [6.14, 10.1, 8.69], [9.4, 6.44, 4.71], [9.66, 1.81, 7.75], [5.02, 2.96, 4.29], [5.54, 3.76, 0.76], [9.54, 10.12, 5.22]]}}, "density": {"method": "The volume that VASP's r²SCAN+rVV10 gave after the learned potential's quench.", "known_error": "It was 4% from the measured density (root mean square) in 45 oxide glasses and dense films.", "g_per_cm3": 8.48}, "thermal_conductivity": {"method": "Calculated by the harmonic theory of Allen and Feldman, in r²SCAN+rVV10 without spin, by our plane-wave PAW DFT code. That relaxed the cell's atoms again at its volume, to 0.003 eV/Å, and found its force constants by perturbation theory, at 500 eV and Γ. They were interpolated to 4×4×4 wavevectors, with the long-ranged forces of the Born charges. A mode's diffusivity sums its couplings to the others by the heat flux, and we gave that sum's delta function a Gaussian's standard deviation of 1.1 meV, which is four spacings of the lower half of the modes. The modes have Bose–Einstein statistics, and the structure is frozen at every temperature. Anharmonicity, the long free paths of sound waves, any electrons' heat and a film's interfaces are left out.", "known_error": "It usually reads low, and it failed its check on films. For about 55 bulk oxide glasses at room temperature, it gave a median 0.8 of the measured value, and 0.65 to 1.1 for eight in ten. About a quarter of those were measured as diffusivities, which we multiplied by our own heat capacities. For 19 oxide and nitride films the median was 0.8 too, but that range was 0.5 to 1.6, and it predicted the changes between one laboratory's films no better than assuming none. In–Zn and In–Ga–Zn oxides read 0.45 to 0.75, and no oxide of Hf or Zr could be checked. Other temperatures are nearly unchecked, and the cold values can be much lower still, as Si₃N₄'s was at 100 K.", "at_300_k_w_per_m_k": 0.758, "along_x_y_and_z_at_300_k_w_per_m_k": [0.748, 0.786, 0.74], "by_temperature_w_per_m_k": {"100 K": 0.371, "150 K": 0.509, "200 K": 0.617, "250 K": 0.699, "300 K": 0.758, "400 K": 0.834, "500 K": 0.877, "600 K": 0.903}}, "dielectric_response": {"method": "Perturbation theory in r²SCAN+rVV10 by our DFT code, on a shifted 2×2×2 mesh, with the ions' part from the harmonic modes at Γ. One soft mode can dominate that part in a cell.", "known_error": "These weren't themselves checked against measurements. In 356 oxide cells both constants were a median 2% above those of a method in VASP, whose static constant erred by about 25% against measured oxides. That one was 1.6 to 1.8 times too high for five of nine films with much La or Zr, and only 0.4 to 0.6 of the four highest measured constants, those of Nb₂O₅, SrTa₂O₆, LaLuO₃ and a bismuth borate.", "electronic_dielectric_constant": 5.83, "static_dielectric_constant": 24.0, "mean_born_charges_e": {"Al": 2.83, "Hf": 4.84, "N": -3.24, "O": -2.7, "Si": 3.51, "Zr": 5.16}}, "run_times": ["r²SCAN+rVV10 relaxation, perturbation theory with a field and Allen–Feldman sums in our DFT code (105 atoms): 860 s on 16 vCPUs (AMD EPYC)."]}